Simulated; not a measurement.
{"formula": "Co2TaTe3", "space_group": "P2_1/m", "property": "one free layer's structure and bands, and the energy to peel it off the crystal", "method": {"name": "r²SCAN+rVV10", "program": "dft", "known_error": "Layers with moments or a Hubbard U are all but untested against measurement, and in our tests of r²SCAN+rVV10 on others its exfoliation energies lay within the wide scatter of measurements for three crystals and 35% under the one measurement for a fourth, and of gapless layers only graphene has been compared, whose work function it put 0.3 eV too low."}, "notes": ["The layer's values leave out spin–orbit coupling.", "The free layer keeps the order of spins that it has within the crystal, though the crystal as a whole is antiferromagnetic, and no other was tried.", "r²SCAN can give a metal moments that the real one lacks, so the layer's may be false, and so may the bands that it has with them.", "The shortest contact between the crystal's layers is Te–Te.", "The layer was relaxed with about 14 Å of vacuum between its images, keeping its symmetry, and wasn't tested for distortions or unstable vibrations. Its cell is converged to about 0.3% by its stress, with any steps made between relaxations in fixed cells.", "The space group and the ground state are the bulk crystal's, as are the sizes of the errors in the later notes, though their warnings about the method hold for the layer too.", "The remaining notes are on the crystal's structure and ground state.", "r²SCAN+rVV10 can give a metal moments that are too large, or that the real one lacks, and can choose the wrong order.", "r²SCAN puts the magnetic metals Cr, Fe and Co too low in energy beside many of their compounds, so this crystal's energy above the hull may be too high."], "caution": "The crystal's structure or ground state is in some doubt; see the notes after the results.", "structure": {"free_layer": {"layer_group_in_its_standard_setting": "p2_1/m11", "cell": {"a": 3.725, "b": 10.576, "gamma": 90.0}, "columns": ["element", "x", "y", "height_Å", "moment_within_its_sphere_μB"], "atoms": [["Co", 0.75, 0.957, -0.684, 1.12], ["Co", 0.75, 0.5834, -0.025, -1.63], ["Co", 0.25, 0.4166, 0.025, -1.63], ["Co", 0.25, 0.043, 0.684, 1.12], ["Ta", 0.75, 0.1999, -0.049, -0.12], ["Ta", 0.25, 0.8001, 0.049, -0.12], ["Te", 0.75, 0.7466, -1.942, 0.01], ["Te", 0.25, 0.0775, -1.895, 0.03], ["Te", 0.75, 0.4024, -1.756, 0.0], ["Te", 0.25, 0.5976, 1.756, 0.0], ["Te", 0.75, 0.9225, 1.895, 0.03], ["Te", 0.25, 0.2535, 1.942, 0.01]], "relaxed_in": "r²SCAN+rVV10"}, "bulk_crystal": {"cell": {"a": 7.576, "b": 3.743, "c": 10.224, "beta": 108.69}, "sites": [["Co", "2e", 0.0294, 0.25, 0.4282], ["Co", "2e", 0.5894, 0.25, 0.0832], ["Ta", "2e", 0.2006, 0.25, 0.6983], ["Te", "2e", 0.5772, 0.25, 0.8286], ["Te", "2e", 0.7296, 0.25, 0.4998], ["Te", "2e", 0.9485, 0.25, 0.1645]], "relaxed_in": "r²SCAN+rVV10", "starting_structure": "a calculated one from the Alexandria database"}}, "values": {"exfoliation_energy_meV_per_Å2": 23.7, "exfoliation_energy_meV_per_atom": 78, "layer_band_gap_eV": 0.0, "layer_states_at_fermi_level_per_eV_per_atom": 0.33, "layer_work_function_eV": 4.47, "layer_magnetic_order": "ferrimagnetic", "layer_net_moment_μB_per_formula_unit": 0.63, "layer_thickness_between_outermost_nuclei_Å": 3.88, "layer_strain_when_freed_percent": {"least": -0.5, "greatest": -0.2}, "layer_spacing_in_the_crystal_Å": 6.92, "shortest_contact_between_layers_Å": 3.89}, "ground_state": {"method": "r²SCAN+rVV10", "program": "dft", "energy_above_hull_meV_per_atom": 62, "magnetic_order": "antiferromagnetic", "kind_of_order_is_decided_in_this_method": false}, "notes_on_the_results": {"notes": ["The remaining notes are on the crystal's structure and ground state.", "The magnetic order is undecided, since the lowest states are too close to rank with confidence."]}, "run_times": {"this_property": ["r²SCAN+rVV10 single point, 11 runs (spin-polarised): from 17 s (12 atoms, 90 k-points, cell with vacuum) to 10 min (24 atoms, 450 k-points) on 16 vCPUs, summing to 62 min.", "r²SCAN+rVV10 relaxation in a fixed cell, 4 runs (12 atoms, 90 k-points, spin-polarised, cell with vacuum): from 31 s (5 steps) to 67 s (6 steps) on 16 vCPUs, summing to 2.9 min.", "r²SCAN+rVV10 single point with band energies (12 atoms, 90 k-points, bands at 130 k-points, spin-polarised, cell with vacuum): 37 s on 16 vCPUs (AMD EPYC).", "Together these used 18 vCPU-hours."]}}